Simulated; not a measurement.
{"formula": "SbAs3Se6", "space_group": "P2_1/m", "property": "spin–orbit splittings at the band edges", "method": {"name": "r²SCAN with spin–orbit coupling", "program": "dft", "known_error": "In our tests on 11 semiconductors with no atom heavier than tellurium, r²SCAN's split-off energies were typically 5% under the measured ones (in Carrier and Wei, arXiv:cond-mat/0403409), while its gaps are usually too narrow, and its spin splittings have had only one test against measurement (Sakano et al., arXiv:1205.3005)."}, "notes": ["The bands, and so the gap, were made self-consistent with spin–orbit coupling, with no atom moved.", "The crystal has an inversion, which with time reversal keeps every level twofold, so no band's spins are split.", "Coordinates of k are in the reciprocal axes of the conventional cell.", "The remaining notes are on the crystal's structure and ground state.", "Without spin–orbit coupling, a narrow gap in r²SCAN+rVV10 of a compound of Sb, Te, Hg or Tl can be too wide as well as too narrow."], "values": {"r²SCAN_gap_without_the_coupling_eV": 0.64, "r²SCAN_gap_with_the_coupling_eV": 0.62, "valence_top_at": "near k = (0.49, 0.16, −0.47)", "conduction_bottom_at": "near k = (0.01, 0, −0.31)", "valence_spin_splitting_meV": 0, "valence_spin_splitting_coefficient_α_eV_Å": 0, "conduction_spin_splitting_meV": 0, "conduction_spin_splitting_coefficient_α_eV_Å": 0}, "structure": {"cell": {"a": 11.642, "b": 3.809, "c": 12.126, "beta": 107.32}, "sites": [["Sb", "2e", 0.1679, 0.25, 0.4781], ["As", "2e", 0.3645, 0.25, 0.947], ["As", "2e", 0.5882, 0.25, 0.6299], ["As", "2e", 0.9143, 0.25, 0.1488], ["Se", "2e", 0.14, 0.25, 0.9928], ["Se", "2e", 0.2532, 0.25, 0.2959], ["Se", "2e", 0.5602, 0.25, 0.8944], ["Se", "2e", 0.6041, 0.25, 0.437], ["Se", "2e", 0.7385, 0.25, 0.2149], ["Se", "2e", 0.984, 0.25, 0.6312]], "relaxed_in": "r²SCAN+rVV10", "starting_structure": "a calculated one from the Alexandria database"}, "ground_state": {"method": "r²SCAN+rVV10", "program": "dft", "energy_above_hull_meV_per_atom": 27, "magnetic_order": "none"}, "notes_on_the_results": {"notes": ["Without the coupling, neither edge is a threefold level that lies clear of the other bands, so no split-off energy is given."]}, "run_times": {"this_property": ["r²SCAN single point (20 atoms, 18 k-points): 13 s on 4 vCPUs (AMD EPYC).", "r²SCAN single point (20 atoms, 72 k-points): 13 s on 16 vCPUs (AMD EPYC).", "r²SCAN single point with band energies, 3 runs (20 atoms, 48 k-points): from 11 s (bands at 24 k-points) to 31 s (bands at 92 k-points) on 16 vCPUs (AMD EPYC), summing to 55 s.", "r²SCAN+SOC single point with band energies (20 atoms, 36 k-points, with a search for the band edges over many further k-points): 92 s on 16 vCPUs (AMD EPYC).", "Together these used 44 vCPU-minutes."]}}